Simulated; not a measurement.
{"material": "amorphous Si₆₀B₄₀ oxynitride with 48% N", "nominal_atomic_percent": {"B": 16.32, "N": 28.42, "O": 30.79, "Si": 24.47}, "how_its_cells_were_made": "The learned potential PET-MAD-S 1.6 cooled 6 melts of about 100 atoms (starting temperature 3800 to 4200 K) at 100 to 120 K/ps, with its pressure corrected to DFT's, to 45% of their starting temperature, and then to 300 K in a few ps. VASP, in r²SCAN+rVV10 without spin, then relaxed each glass's atoms and volume at 0 K. Springs kept the hot anions from pairing. So fast a quench leaves more disorder than a real glass has, and the composition may really crystallise or unmix.", "caution": "Some of these results are doubtful; see the notes after them.", "cell": "Number 2 of 6. One cell's values scatter about the glass's.", "atoms_in_the_cell": {"B": 16, "N": 28, "O": 30, "Si": 24}, "structure": {"method": "A learned potential's quench, last relaxed in r²SCAN+rVV10 by our DFT code.", "cubic_cell_side_angstrom": 10.173, "positions_angstrom": {"B": [[0.71, 9.69, 4.29], [0.91, 5.77, 1.95], [2.96, 10.07, 3.13], [7.64, 6.55, 4.3], [6.75, 6.89, 9.11], [1.38, 5.03, 9.88], [9.07, 8.33, 3.29], [4.93, 6.88, 0.69], [4.21, 6.1, 6.8], [5.8, 1.47, 0.38], [7.26, 4.48, 8.43], [6.03, 3.82, 0.12], [3.64, 4.35, 9.62], [5.5, 5.73, 2.99], [0.23, 3.19, 5.44], [6.14, 8.64, 7.63]], "N": [[3.09, 9.02, 2.12], [8.67, 7.59, 4.45], [3.2, 2.77, 5.29], [3.05, 3.02, 10.0], [1.36, 7.74, 8.81], [6.8, 6.39, 3.13], [4.54, 6.46, 2.07], [6.81, 5.81, 8.15], [9.74, 2.22, 9.52], [4.56, 1.9, 7.92], [0.04, 5.09, 9.29], [4.01, 7.79, 10.09], [7.38, 3.79, 7.15], [3.68, 7.12, 7.37], [9.81, 2.42, 6.57], [7.43, 4.0, 9.77], [1.87, 0.35, 3.96], [1.47, 4.7, 1.16], [3.14, 2.73, 2.62], [2.68, 5.37, 9.28], [8.48, 8.19, 1.99], [4.88, 5.06, 6.21], [2.68, 0.07, 9.49], [0.54, 2.7, 4.04], [0.18, 9.63, 0.35], [5.62, 2.76, 0.93], [6.37, 6.8, 0.36], [4.73, 0.64, 0.83]], "O": [[4.08, 0.11, 5.91], [0.56, 5.57, 3.25], [7.96, 2.16, 4.85], [2.82, 5.3, 4.53], [0.34, 0.14, 8.01], [0.68, 7.0, 1.37], [5.83, 8.7, 2.23], [6.41, 10.06, 4.69], [9.19, 3.76, 1.63], [0.97, 2.03, 1.5], [9.06, 7.43, 9.72], [6.08, 1.98, 3.05], [5.13, 4.59, 3.68], [6.93, 8.13, 8.59], [4.99, 4.61, 9.71], [1.94, 2.09, 7.86], [0.24, 9.36, 5.55], [5.62, 2.24, 5.59], [4.08, 0.67, 3.36], [9.0, 1.27, 2.01], [5.44, 9.73, 8.01], [7.4, 1.13, 7.22], [7.49, 5.7, 5.34], [4.4, 8.16, 4.36], [6.01, 8.21, 6.35], [0.53, 4.49, 5.69], [0.04, 9.11, 3.24], [9.44, 7.18, 7.16], [1.07, 7.01, 5.35], [6.76, 1.16, 9.63]], "Si": [[2.98, 7.05, 8.88], [9.1, 3.81, 10.12], [1.25, 5.57, 4.69], [6.52, 1.49, 4.47], [9.84, 2.58, 2.57], [0.35, 1.77, 7.97], [8.1, 2.4, 6.48], [4.67, 1.82, 2.2], [5.17, 9.21, 5.33], [2.25, 2.06, 4.0], [6.93, 7.54, 1.82], [1.19, 9.44, 9.1], [4.38, 8.07, 2.74], [2.24, 3.19, 1.29], [3.71, 9.45, 0.51], [9.87, 7.8, 5.72], [9.92, 1.05, 0.65], [4.21, 1.71, 6.22], [4.04, 4.3, 4.86], [3.14, 1.68, 8.92], [9.74, 8.1, 0.87], [10.06, 6.77, 8.63], [6.08, 1.02, 8.18], [6.6, 5.2, 6.55]]}}, "density": {"method": "The volume that VASP's r²SCAN+rVV10 gave after the learned potential's quench.", "known_error": "It was 4% from the measured density (root mean square) in 45 oxide glasses and dense films.", "g_per_cm3": 2.71}, "thermal_conductivity": {"method": "Calculated by the harmonic theory of Allen and Feldman, in r²SCAN+rVV10 without spin, by our plane-wave PAW DFT code. That relaxed the cell's atoms again at its volume, to 0.003 eV/Å, and found its force constants by perturbation theory, at 500 eV and Γ. They were interpolated to 4×4×4 wavevectors, with the long-ranged forces of the Born charges. A mode's diffusivity sums its couplings to the others by the heat flux, and we gave that sum's delta function a Gaussian's standard deviation of 2 meV, which is four spacings of the lower half of the modes. The modes have Bose–Einstein statistics, and the structure is frozen at every temperature. Anharmonicity, the long free paths of sound waves, any electrons' heat and a film's interfaces are left out.", "known_error": "It usually reads low, and it failed its check on films. For about 55 bulk oxide glasses at room temperature, it gave a median 0.8 of the measured value, and 0.65 to 1.1 for eight in ten. About a quarter of those were measured as diffusivities, which we multiplied by our own heat capacities. For 19 oxide and nitride films the median was 0.8 too, but that range was 0.5 to 1.6, and it predicted the changes between one laboratory's films no better than assuming none. In–Zn and In–Ga–Zn oxides read 0.45 to 0.75, and no oxide of Hf or Zr could be checked. Other temperatures are nearly unchecked, and the cold values can be much lower still, as Si₃N₄'s was at 100 K.", "cautions": ["Some of these results are doubtful; see the notes after them."], "at_300_k_w_per_m_k": 1.02, "along_x_y_and_z_at_300_k_w_per_m_k": [0.929, 0.986, 1.14], "by_temperature_w_per_m_k": {"100 K": 0.389, "150 K": 0.608, "200 K": 0.779, "250 K": 0.913, "300 K": 1.02, "400 K": 1.17, "500 K": 1.26, "600 K": 1.32}, "notes_on_the_results": {"cautions": ["In this cell, halving or doubling the Gaussian changes the value at 100 K by 11%."]}}, "dielectric_response": {"method": "Perturbation theory in r²SCAN+rVV10 by our DFT code, on a shifted 2×2×2 mesh, with the ions' part from the harmonic modes at Γ. One soft mode can dominate that part in a cell.", "known_error": "These weren't themselves checked against measurements. In 356 oxide cells both constants were a median 2% above those of a method in VASP, whose static constant erred by about 25% against measured oxides. That one was 1.6 to 1.8 times too high for five of nine films with much La or Zr, and only 0.4 to 0.6 of the four highest measured constants, those of Nb₂O₅, SrTa₂O₆, LaLuO₃ and a bismuth borate.", "electronic_dielectric_constant": 3.19, "static_dielectric_constant": 6.0, "mean_born_charges_e": {"B": 2.13, "N": -2.13, "O": -1.78, "Si": 3.3}}, "notes_on_the_results": {"caution": ["In this cell, as last relaxed in r²SCAN+rVV10 by our DFT code, boron has only two neighbours within 2 Å at 1 of 16 sites. The learned potential's fast quench often leaves such atoms, which a real glass needn't have. In r²SCAN+rVV10, cells with them typically have a harmonic mode at 1,800 to 2,100 cm⁻¹, which cells without them lack."]}, "run_times": ["r²SCAN+rVV10 relaxation, perturbation theory with a field and Allen–Feldman sums in our DFT code (98 atoms): 353 s on 16 vCPUs (AMD EPYC)."]}